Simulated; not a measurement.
{"formula": "MoPd12Sn3", "space_group": "P4/mmm", "property": "magnetic moments under pressure", "method": {"name": "r²SCAN, from cells of slightly less and more volume with the shape and atoms relaxed, at 0 K", "program": "dft", "known_error": "In our tests of r²SCAN on three strongly magnetic metals, the net moment's fall with pressure was within 12% of the measured one in two of them, but three times too small in YFe₂, and in 29 crystals whose d ln m/d ln V was 1 or more, another meta-GGA found no magnetic order in half, and typically differed by a factor of two in the rest."}, "notes": ["The values leave out spin–orbit coupling.", "The remaining notes are on the crystal's structure and ground state.", "r²SCAN can give a metal moments that are too large, or that the real one lacks, and can choose the wrong order."], "caution": "The crystal's structure or ground state is in some doubt; see the notes after the results.", "values": {"log_moment_slope_with_log_volume": 1.42, "hydrostatic_bulk_modulus_GPa": 176}, "structure": {"cell": {"a": 3.975, "c": 15.951}, "sites": [["Mo", "1a", 0, 0, 0], ["Pd", "1c", 0.5, 0.5, 0], ["Pd", "1d", 0.5, 0.5, 0.5], ["Pd", "2h", 0.5, 0.5, 0.2456], ["Pd", "4i", 0, 0.5, 0.1187], ["Pd", "4i", 0, 0.5, 0.3734], ["Sn", "1b", 0, 0, 0.5], ["Sn", "2g", 0, 0, 0.2498]], "relaxed_in": "r²SCAN", "starting_structure": "a calculated one from the Alexandria database"}, "ground_state": {"method": "r²SCAN", "program": "dft", "energy_above_hull_meV_per_atom": 30, "magnetic_order": "ferromagnetic", "kind_of_order_is_decided_in_this_method": false}, "notes_on_the_results": {"notes": ["With 2% less and more volume (steps of 0.02 in ln V), and the shape and atoms relaxed, in the same magnetic order, the pressure changes by +3.71 and −3.32 GPa, which is a bulk modulus of 176 GPa. Each 1% of volume changes a by 0.32% and c by 0.35%.", "The integral of the spin density's size, which is 0.10 μB per atom, changes by −2.65% when squeezed and by +3.01% when stretched, so d ln m/d ln V is 1.42. The net moment changes by −0.027 and +0.032 μB per formula unit.", "The remaining notes are on the crystal's structure and ground state.", "The magnetic order is undecided, since the lowest states are too close to rank with confidence."]}, "run_times": {"this_property": ["r²SCAN relaxation in a fixed cell, 7 runs (16 atoms, 392 k-points, spin-polarised): from 19 s (1 step) to 36 s (4 steps) on 16 vCPUs (AMD EPYC), summing to 3.0 min."]}}